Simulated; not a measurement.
{"formula": "AgSbF6", "space_group": "P4_2/mcm", "property": "spin–orbit splittings at the band edges", "method": {"name": "r²SCAN with spin–orbit coupling", "program": "dft", "known_error": "In our tests on 11 semiconductors with no atom heavier than tellurium, r²SCAN's split-off energies were typically 5% under the measured ones (in Carrier and Wei, arXiv:cond-mat/0403409), while its gaps are usually too narrow, and its spin splittings have had only one test against measurement (Sakano et al., arXiv:1205.3005)."}, "notes": ["The bands, and so the gap, were made self-consistent with spin–orbit coupling, with no atom moved.", "The crystal has an inversion, which with time reversal keeps every level twofold, so no band's spins are split.", "The remaining notes are on the crystal's structure and ground state.", "r²SCAN puts Cu's and Ag's filled d levels too high, so such a compound's gap is typically 1 to 2 eV too narrow, and can close."], "values": {"r²SCAN_gap_without_the_coupling_eV": 2.25, "r²SCAN_gap_with_the_coupling_eV": 2.15, "valence_top_at": "X", "conduction_bottom_at": "Γ", "valence_spin_splitting_meV": 0, "valence_spin_splitting_coefficient_α_eV_Å": 0, "conduction_spin_splitting_meV": 0, "conduction_spin_splitting_coefficient_α_eV_Å": 0}, "structure": {"cell": {"a": 4.993, "c": 9.352}, "sites": [["Ag", "2b", 0, 0, 0.25], ["Sb", "2c", 0.5, 0.5, 0], ["F", "4i", 0.2308, 0.2308, 0], ["F", "8o", 0.3083, 0.3083, 0.3579]], "relaxed_in": "r²SCAN", "starting_structure": "a calculated one from the Open Quantum Materials Database"}, "ground_state": {"method": "r²SCAN", "program": "dft", "energy_above_hull_meV_per_atom": 0, "magnetic_order": "none"}, "notes_on_the_results": {"notes": ["Without the coupling, neither edge is a threefold level that lies clear of the other bands, so no split-off energy is given."]}, "run_times": {"this_property": ["r²SCAN+SOC single point with band energies (16 atoms, 75 k-points, with a search for the band edges over many further k-points): 10 s on 16 vCPUs (Intel Xeon)."]}}